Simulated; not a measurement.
{"material": "A free film of polar orthorhombic (Pca2₁) ZrO2 with (101) faces, 8 layers of cations thick, at its crystal's own lattice, with 1 × (O replaced by N on the polarisation's positive face and O replaced by F on its negative one) in the cell", "series": ["A free film of polar orthorhombic (Pca2₁) ZrO2 with (101) faces, 8 layers of cations thick, at its crystal's own lattice. What changes is what cancels the polarisation's bound charge.", "A free film of a compound in the phase polar orthorhombic (Pca2₁) with (101) faces, 8 layers of cations thick, at its crystal's own lattice, with 1 × (O replaced by N on the polarisation's positive face and O replaced by F on its negative one) in the cell. What changes is the compound."], "method": "Plane-wave PAW DFT in VASP 6.6.1, with static nuclei and a 600 eV cutoff, on a neutral periodic film of Zr16O30FN with 14 Å of vacuum and a dipole correction. It was cut from the crystal's r²SCAN+rVV10 structure (indexed on a cell of 5.273, 5.062 and 5.085 Å at 90.0°, 90.0° and 90.0°), with a face of 5.062 × 7.325 Å at 90.0°. Energies are on a 2×1 k-mesh that is shifted off Γ. Levels are on a 2×2 one with Γ, which can miss a band's edge, and so are HSE06's energies, as differences from r²SCAN+rVV10's. One-shot HSE06 is HSE06's energy and levels on r²SCAN+rVV10's orbitals, without self-consistency. There is no vibrational energy, substrate or electrode. The learned potential PET-MAD, with an electrostatic term of ours, relaxed 825 arrangements of a face on 1 cut of the crystal, with the inside held, and then 42 whole films. With its steps, r²SCAN+rVV10 relaxed 3 structures, and this is the lowest that keeps the phase. The others ended +0.04 and +0.08 eV from it. No larger cell was searched, and no other phase unless the film fell into it. Every atom was free, with no symmetry. The other functionals' values are single points on that structure and on its crystal's. By our own marks, a film keeps its phase if at most a twentieth of its middle layers' bonds break, as few are new, and as vectors they lie within 0.35 Å of the crystal's on average. A bond that moves by over 1.2 Å counts as broken.", "known_errors": ["We have no measured energy for this sort of ending.", "The crystals' ionisation energies in HSE06, one-shot or self-consistent, against 9 from photoemission on oxides and GaN: 7% off on average (our mark is 10%), and 3 are too large in size; the changes between them are 71% off (mark 50%), and 24 of 27 go the right way. This missed our marks.", "A search with twice the effort, from another seed, found a lower form, by over 0.02 J/m², in 3 of 34 films with an ending or moved ions that keep their phase. The largest gain was 0.09 J/m², or 8% of their mean surface energy.", "The records give the forms so found, but a film with no such start may have missed as much.", "In PBEsol, Quantum ESPRESSO's energies for each area differ from VASP's by 1.1% on average, in 82 of our bare films.", "On average over the 319 of our bare ZrO2 films that had both, one-shot HSE06 differs from self-consistent HSE06 by 0.2% in the energy for each area, +0.05 eV (+0.6%) in the ionisation energy and +0.12 eV (+2.4%) in the gap."], "doubts": ["Some of these results are doubtful; see the notes after them."], "thickness_at_the_crystal's_density_nm": 1.46, "r²SCAN+rVV10_phase": "Of the 81 bonds that its middle has as cut, it has broken 0, and it has made 1 new. As vectors they lie 0.13 Å from the crystal's. The coordination there is 6.7. So it keeps its phase.", "energies": {"about": "The film's energy over that of its crystal and the gases, for the area of its two faces, so it's their mean. The cell takes up 1 HF and 1 NH3 and gives off 2 H2O, as free molecules at 0 K.", "surface_energy_J_per_m2": {"r²SCAN+rVV10": 2.07, "r²SCAN": 1.823, "PBEsol": 1.669, "LDA": 1.911, "one-shot HSE06": 1.657, "HSE06": 1.654, "spread_as_percent_of_the_main_value": 20}, "the_compound's_usual_phase": "monoclinic (P2₁/c)", "the_film's_energy_over_that_phase's_crystal_and_the_gases_meV_per_cation": {"r²SCAN+rVV10": 633.6, "r²SCAN": 577.5, "PBEsol": 535.1, "LDA": 592.9, "one-shot HSE06": 541.7, "HSE06": 541.2}, "its_own_crystal's_part_of_that_meV_per_cation": {"r²SCAN+rVV10": 34.8, "r²SCAN": 50.0, "PBEsol": 52.3, "LDA": 40.1, "one-shot HSE06": 62.4, "HSE06": 62.7}, "energy_of_the_change_from_the_bare_film_eV": {"for": "each pair of charges", "r²SCAN+rVV10": -0.338, "r²SCAN": -0.36, "PBEsol": -0.531, "LDA": -0.519, "one-shot HSE06": -0.57, "HSE06": -0.574, "methods_agree_on_the_sign": "yes"}}, "r²SCAN+rVV10_stress": {"about": "The film's stress beyond its crystal's, as the mean of its two faces. It's positive where a face would shrink, and x is along the cell's first axis.", "surface_stress_N_per_m": {"xx": -2.89, "yy": 2.27, "xy": 0.61}}, "r²SCAN+rVV10_polarisation": {"the_crystal's_bound_charge_by_formal_charges": "0.91 e on each face of the cell (39 μC/cm²), positive on the bottom", "opposite_charge_of_the_moved_ions_e": 1, "cations'_mean_shift_against_the_anions_along_x_y_and_the_normal_A": {"in_the_crystal": [0.0, -0.201, -0.208], "in_the_film's_middle": [-0.009, -0.184, -0.21]}, "about_that_shift": "The film's is the crystal's, plus the mean change in each middle cation's offset from the centre of the 8 anions that are its nearest in the unstrained crystal.", "that_shift_in_the_middle_along_the_crystal's_as_percent_of_it": 97}, "levels_eV": {"the_top's_vacuum_over_the_bottom's": {"r²SCAN+rVV10": 0.92, "r²SCAN": 0.94, "PBEsol": 0.92, "LDA": 0.91, "HSE06": 0.9}, "about_the_edges": "Against the vacuum beside each face. The film's own edges are its last filled and first empty levels, wherever in the film they lie. The crystal's edges are those of the bulk, placed by the mean potential at the middle layers' cations, so they leave out surface states and confinement.", "the_film's_own_edges": {"r²SCAN+rVV10": {"top": {"ionisation_energy": 6.8, "electron_affinity": 3.25}, "bottom": {"ionisation_energy": 5.87, "electron_affinity": 2.33}, "gap": 3.54}, "one-shot HSE06": {"top": {"ionisation_energy": 7.54, "electron_affinity": 2.82}, "bottom": {"ionisation_energy": 6.62, "electron_affinity": 1.89}, "gap": 4.72}, "HSE06": {"top": {"ionisation_energy": 7.44, "electron_affinity": 2.91}, "bottom": {"ionisation_energy": 6.53, "electron_affinity": 2.01}, "gap": 4.53}}, "the_crystal's_edges": {"r²SCAN+rVV10": {"top": {"ionisation_energy": 7.41, "electron_affinity": 3.03}, "bottom": {"ionisation_energy": 6.49, "electron_affinity": 2.11}, "gap": 4.38}, "one-shot HSE06": {"top": {"ionisation_energy": 8.15, "electron_affinity": 2.55}, "bottom": {"ionisation_energy": 7.23, "electron_affinity": 1.63}, "gap": 5.6}, "HSE06": {"top": {"ionisation_energy": 8.11, "electron_affinity": 2.61}, "bottom": {"ionisation_energy": 7.21, "electron_affinity": 1.71}, "gap": 5.5}}, "change_in_the_crystal's_ionisation_energy_from_the_bare_film_as_the_faces'_mean": {"r²SCAN+rVV10": 0.16, "one-shot HSE06": 0.16, "HSE06": 0.17, "methods_agree_on_the_sign": "yes"}}, "r²SCAN+rVV10_structure": {"about": "Coordinations are Hoppe's effective ones, with their weighted bond lengths. An anion's charge is Bader's, with its hydrogens'. A face's anions are those down to 1.2 Å under its outer layer of cations.", "space_group_within_0.05_A": "P1", "its_cut_leaves_two_like_faces": false, "the_crystal": {"coordination": 6.8, "bond_A": 2.148, "bader_charge_e": 2.68, "anions": ["4 O on 3 cations at 2.12 Å, -1.33 e", "4 O on 4 cations at 2.19 Å, -1.35 e"]}, "layers_of_cations_from_the_top": {"coordination": [5.1, 6.5, 6.7, 6.6, 6.8, 6.8, 6.4, 5.2], "bond_A": [2.06, 2.144, 2.146, 2.143, 2.144, 2.152, 2.144, 2.084], "bader_charge_e": [2.64, 2.68, 2.68, 2.68, 2.68, 2.65, 2.61, 2.54]}, "spacings_between_them_A": [1.654, 1.938, 1.796, 1.859, 1.787, 1.999, 1.333], "their_changes_from_the_crystal's_percent": [-9.6, 5.9, -1.8, 1.6, -2.4, 9.2, -27.2], "each_face's_anions_and_any_foreign_ones_inside": {"top": ["1 F on 1 cation at 1.92 Å, -0.71 e", "4 O on 3 cations at 2.13 Å, -1.32 e"], "bottom": ["1 O on 2 cations at 2.00 Å, -1.25 e", "3 O on 3 cations at 2.14 Å, -1.32 e"], "inside": ["1 N on 4 cations at 2.11 Å, -1.61 e"]}, "cell_A": [[5.062, 0.0, 0.0], [0.0, 7.325, 0.0], [0.0, 0.0, 28.9]], "fractional_positions": {"F": "0.8044 0.2260 0.7571", "O": "0.4878 0.5084 0.6958; 0.9742 0.5398 0.6882; 0.5524 0.0065 0.6876; 0.0607 0.2140 0.6581; 0.9499 0.8335 0.6297; 0.4490 0.7362 0.6280; 0.5187 0.2713 0.6257; 0.9297 0.4894 0.5910; 0.5487 0.9960 0.5687; 0.0706 0.1076 0.5653; 0.4674 0.5158 0.5604; 0.0662 0.7518 0.5287; 0.4618 0.2494 0.5037; 0.9344 0.3660 0.5005; 0.5368 0.7755 0.4989; 0.9371 0.0110 0.4649; 0.5387 0.5101 0.4413; 0.0636 0.6252 0.4366; 0.4638 0.0298 0.4356; 0.0668 0.2744 0.4020; 0.4605 0.7662 0.3778; 0.5454 0.2894 0.3727; 0.9359 0.8769 0.3724; 0.9888 0.5300 0.3262; 0.4840 0.5375 0.3128; 0.0443 0.1358 0.3108; 0.9970 0.8073 0.2637; 0.4154 0.2855 0.2482; 0.4724 0.7773 0.2457; 0.9070 0.4000 0.2429", "Zr": "0.7325 0.2829 0.6934; 0.7032 0.7453 0.6814; 0.2379 0.4809 0.6355; 0.2792 0.0151 0.6249; 0.7334 0.7345 0.5663; 0.7307 0.2689 0.5599; 0.2652 0.9956 0.5048; 0.2655 0.5246 0.4971; 0.7316 0.2524 0.4405; 0.7346 0.7858 0.4327; 0.2737 0.5074 0.3792; 0.2639 0.0434 0.3704; 0.7153 0.7765 0.3118; 0.7179 0.2980 0.2995; 0.2084 0.5520 0.2605; 0.2766 0.0233 0.2586", "N": "0.5241 0.0263 0.3121"}}, "notes_on_the_results": {"doubts": ["The bare film that its change counts from is only metastable, 0.24 J/m² over one that has left the phase, in r²SCAN+rVV10."]}, "run_times": ["a crystal's r²SCAN+rVV10 relaxation in VASP, with steps from PET-MAD, 10 runs (12 to 24 atoms): 274 to 1,537 s each on 16 vCPUs (AMD EPYC, Intel Xeon).", "a search of the faces with the learned potential PET-MAD, 5 runs (48 atoms): 233 to 697 s each on 16 vCPUs (AMD EPYC, Intel Xeon).", "a film's r²SCAN+rVV10 relaxation in VASP, with steps from PET-MAD, 12 runs (48 atoms): 327 to 2,246 s each on 16 vCPUs (AMD EPYC, Intel Xeon).", "relaxations with the learned potential PET-MAD, 5 runs (48 atoms): 27 to 98 s each on 8 vCPUs (AMD EPYC, Intel Xeon).", "a film's single points in VASP, in r²SCAN+rVV10, r²SCAN, PBEsol and the LDA, with Bader's charges by critic2, 2 runs (48 atoms): 730 to 788 s each on 16 vCPUs (AMD EPYC).", "a film's one-shot HSE06 single point in VASP, after one in r²SCAN+rVV10, 2 runs (48 atoms): 880 to 1,037 s each on 16 vCPUs (AMD EPYC).", "a film's HSE06 single point in VASP, after one in r²SCAN+rVV10, 2 runs (48 atoms): 4,539 to 4,817 s each on 32 vCPUs (Intel Xeon).", "a crystal's single points in VASP, in r²SCAN+rVV10, r²SCAN, PBEsol and the LDA, with Bader's charges by critic2 (12 atoms): 180 s on 8 vCPUs (AMD EPYC).", "a crystal's one-shot HSE06 single point in VASP, after one in r²SCAN+rVV10, 3 runs (12 atoms): 143 to 197 s each on 8 vCPUs (AMD EPYC, Intel Xeon).", "a crystal's HSE06 single point in VASP, after one in r²SCAN+rVV10, 3 runs (12 atoms): 1,148 to 1,358 s each on 32 vCPUs (AMD EPYC).", "a crystal's single points in VASP, in r²SCAN+rVV10, r²SCAN, PBEsol and the LDA, with Bader's charges by critic2, 2 runs (12 atoms): 179 to 240 s each on 16 vCPUs (AMD EPYC).", "a crystal's r²SCAN+rVV10 relaxation in VASP, with steps from PET-MAD, 2 runs (12 atoms): 330 to 446 s each on 8 vCPUs (Intel Xeon).", "a molecule's r²SCAN+rVV10 relaxation in VASP, and its single points in the other functionals, 3 runs (2 to 4 atoms): 344 to 496 s each on 16 vCPUs (AMD EPYC, Intel Xeon)."]}